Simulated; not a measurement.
{"formula": "C13H16FNO", "space_group": "P2_1", "property": "effective masses", "method": {"name": "r²SCAN+rVV10 without spin–orbit coupling or phonons, as the bare bands' conductivity masses, averaged over each edge's carriers at 300 K", "program": "The DFT code and BoltzTraP2 26.3.1"}, "notes": ["A carrier's mass is the harmonic mean over directions.", "The distance to the next band is the least at one k-point, among the states within 0.1 eV of the edge.", "A density-of-states mass gives the effective density of states at 300 K, and can lie under the conductivity mass where a band isn't parabolic.", "Values are capped at 50 mₑ. A heavier mass is only rough, and the interpolation's noise can make it far too light.", "Coordinates of k are in the reciprocal axes of the conventional cell.", "The remaining notes are on the crystal's structure and ground state.", "In a crystal of molecules, the gap in r²SCAN+rVV10 was typically 35 to 45% narrower than by G₀W₀ in our tests."], "caution": "Some of these results are doubtful; see the notes after them.", "structure": {"cell": {"a": 5.119, "b": 6.424, "c": 16.325, "beta": 90.86}, "sites": [["C", "2a", 0.0172, 0, 0.2226], ["C", "2a", 0.0365, 0.6738, 0.8363], ["C", "2a", 0.0967, 0.5151, 0.1151], ["C", "2a", 0.115, 0.0193, 0.9395], ["C", "2a", 0.1347, 0.3432, 0.1652], ["C", "2a", 0.161, 0.1328, 0.543], ["C", "2a", 0.1605, 0.2228, 0.6927], ["C", "2a", 0.1878, 0.3076, 0.6058], ["C", "2a", 0.2435, 0.6832, 0.8924], ["C", "2a", 0.2854, 0.8511, 0.9439], ["C", "2a", 0.3298, 0.8756, 0.6478], ["C", "2a", 0.3546, 0.957, 0.5604], ["C", "2a", 0.3595, 0.0519, 0.7099], ["H", "2a", 0.0365, 0.6593, 0.3008], ["H", "2a", 0.0379, 0.5697, 0.4549], ["H", "2a", 0.0404, 0.4281, 0.5951], ["H", "2a", 0.1472, 0.1525, 0.9791], ["H", "2a", 0.1369, 0.8031, 0.6545], ["H", "2a", 0.1863, 0.194, 0.481], ["H", "2a", 0.2308, 0.6456, 0.1191], ["H", "2a", 0.2978, 0.3356, 0.208], ["H", "2a", 0.3258, 0.8305, 0.5163], ["H", "2a", 0.3348, -0.0047, 0.7724], ["H", "2a", 0.3731, 0.4306, 0.7693], ["H", "2a", 0.3802, 0.3817, 0.6011], ["H", "2a", 0.4492, 0.8486, 0.9864], ["H", "2a", 0.4447, 0.62, 0.2935], ["H", "2a", 0.4742, 0.7535, 0.6603], ["H", "2a", 0.4463, 0.5153, 0.4482], ["O", "2a", 0.2426, 0.9689, 0.2485], ["N", "2a", 0.1881, 0.3872, 0.7534], ["F", "2a", 0.411, 0.5212, 0.8994]], "relaxed_in": "r²SCAN+rVV10", "starting_structure": "a measured one from the Crystallography Open Database"}, "values": {"electron_mass_mₑ": 6.5, "electron_masses_by_direction_mₑ": {"along a": 2.5, "along b": 17, "along c": "over 50"}, "electron_density_of_states_mass_mₑ": 7.2, "effective_density_of_conduction_states_at_300_K_per_cm3": 4.9e+20, "conduction_bottom_at": "zone-boundary point k = (0.5, 0, 0)", "distance_to_the_next_conduction_band_eV": 0.0, "hole_mass_mₑ": 25, "hole_masses_by_direction_mₑ": {"along b": 21, "at 3° from c": 21, "at 3° from the normal to the bc plane": 38}, "hole_density_of_states_mass_mₑ": 12, "effective_density_of_valence_states_at_300_K_per_cm3": 9.9e+20, "valence_top_at": "Γ", "distance_to_the_next_valence_band_eV": 0.0}, "ground_state": {"method": "r²SCAN+rVV10", "program": "dft", "energy_above_hull_meV_per_atom": 151, "magnetic_order": "none"}, "notes_on_the_results": {"notes": ["Electrons, whose edge lies at the zone-boundary point k = (0.5, 0, 0): 2.49 mₑ along a, 17.1 along b and 300 along c, with a harmonic mean of 6.47. Their density-of-states mass, with all bands and valleys, is 7.23 mₑ. At the edge's own wavevector, the next band lies 0.18 eV higher. Among the states within 0.1 eV of the edge, that vertical distance falls to zero.", "HSE06 puts the valence top at zone-boundary point k = (0.5, 0, 0), so the holes' masses may differ from these."], "on_the_method": {"known_error": "We have no test on crystals of molecules or on bands as narrow as its electrons' and holes', whose masses depend strongly on the functional, and whose real carriers often hop as small polarons."}}, "run_times": {"this_property": ["r²SCAN+rVV10 single point with band energies, 5 runs (64 atoms, 18 k-points): from 18 s (bands at 33 k-points) to 2.0 min (bands at 320 k-points) on 16 vCPUs, summing to 6.0 min.", "BoltzTraP2, band interpolation and Boltzmann transport (64 atoms, 8 bands, 237 irreducible k-points): 4 s on 4 vCPUs (AMD EPYC).", "Together these used 95 vCPU-minutes."]}}